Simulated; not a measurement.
{"formula": "AgAl", "space_group": "R-3m", "property": "optical response and colour of a metal", "method": {"name": "r²SCAN", "program": "dft", "known_error": "In our tests on 21 metals, its reflectance near 633 nm missed the measured one by 4 percentage points in the median, but by 19 to 28 in copper, TiN and AuAl₂, and in an earlier test by 38 in VN."}, "notes": ["The spectrum is that of independent particles, without local fields or spin–orbit coupling. The free electrons' damping isn't calculated, but taken as 0.1 eV. The transitions between bands are smeared by 0.1 eV, and their lifetimes, which would smooth peaks and dips, are left out.", "A reflectance is a flat surface's at normal incidence, and the colour is that of its mirror reflection in daylight. They and ε are means over polarisations. The film is free-standing and has that mean ε, and the sunlight is AM1.5G. The sphere is far smaller than the wavelength, and a value for a range is a mean over photon energy.", "r²SCAN puts the filled d bands of Ag too high, so any transitions from them begin too low, in a true metal by some tenths of an eV.", "The lowest plasmon is taken as the first energy at which ε₁ rises through zero with an ε₂ under 2, or under 5 if that zero is sharp. The strongest peak of energy loss can lie far higher. Over 8 eV ε₁ often grazes zero, so the plasmon can be many eV wide, and another zero could have counted. Its energy hasn't been tested against measurement.", "The remaining notes are on the crystal's structure and ground state.", "A real form can lie above another if it is made at high pressure or temperature. DFT can also misrank two forms, as r²SCAN puts rutile above anatase, and hcp Co above bcc."], "values": {"unscreened_plasma_energy_of_free_electrons_eV": 7.57, "least_unscreened_plasma_energy_over_polarisations_eV": 7.29, "polarisation_of_plasmon_and_onset": "none, as they are those of the mean ε", "lowest_plasmon_eV": 10.86, "interband_onset_eV": null, "reflectance_percent": {"450 nm": 78, "550 nm": 78, "633 nm": 79, "650 nm": 80}, "permittivity_at_633_nm": {"ε1": -25, "ε2": 21}, "interband_ε2": {"0.5 eV": 107, "0.75 eV": 60, "1 eV": 54, "1.25 eV": 49, "1.5 eV": 40, "2 eV": 20, "3 eV": 9.2, "5 eV": 2.5}, "plasmonic_quality_−ε1/ε2_at_633_nm": 1.2, "colour_CIELAB": {"L*": 91, "a*": 1, "b*": 0, "C*": 1}, "sunlight_absorbed_by_an_opaque_piece_percent": 20, "daylight_through_a_10_nm_film_percent": 16, "width_of_hyperbolic_range_eV": 0.0, "absorption_of_a_small_sphere_in_water_um2_per_um3": {"400 to 700 nm": 8.0, "700 to 1350 nm": 2.1}, "mean_interband_ε2_from_800_to_2500_nm": 57}, "structure": {"cell": {"a": 2.927, "c": 26.747}, "sites": [["Ag", "6c", 0, 0, 0.1223], ["Al", "6c", 0, 0, 0.3748]], "relaxed_in": "r²SCAN", "starting_structure": "a calculated one from the Alexandria database"}, "ground_state": {"method": "r²SCAN", "program": "dft", "energy_above_hull_meV_per_atom": 18, "magnetic_order": "none"}, "notes_on_the_results": {"notes": ["The free electrons' plasma energy is 7.57 eV (7.7 across c and 7.3 along c). With the transitions between bands, the lowest plasmon lies at 10.86 eV, where the mean ε₁ rises through zero and ε₂, with the free electrons' part, is 1.1.", "The mean ε₂ of the transitions between bands is already over 1 at 0.3 eV, the lowest energy that is looked at, so no onset is given. A clear window, in which it stays under 1 just above the plasmon, is looked for only where the plasmon lies under 5 eV.", "At 633 nm, by axis, ε is −30 + 17i across c and −15 + 28i along c. Depending on the polarisation, it reflects 84% across c and 70% along c, a contrast of 14 points.", "The absorption of a small sphere of it in water has no strong, clear peak between 0.5 and 5 eV, but rises to 180 μm² per μm³ by 5 eV. The sphere's plasmon needs ε₁ near −3.5 and a small ε₂.", "From 1.23 eV to 1.30 eV, ε₁ is negative for one polarisation and positive for another. But to count as hyperbolic it has to be larger in size than ε₂ in both, and no such range is 0.05 eV wide. Within that stretch it comes nearest at 1.26 eV, where ε is −59 + 59i across c and 0.70 + 36i along c.", "The remaining notes are on the crystal's structure and ground state.", "Another structure of this formula, one from Alexandria in space group Pmmn, lies 18 meV per atom below the crystal."]}, "run_times": {"this_property": ["r²SCAN single point with independent-particle optics (4 atoms, 1,024 k-points, 44 bands, k·p interpolation between the k-points): 22 s on 4 vCPUs (Intel Xeon)."]}}